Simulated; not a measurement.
{"formula": "C8H19AlCl2N2", "space_group": "P2_1", "property": "effective masses", "method": {"name": "r²SCAN+rVV10 without spin–orbit coupling or phonons, as the bare bands' conductivity masses, averaged over each edge's carriers at 300 K", "program": "The DFT code and BoltzTraP2 26.3.1"}, "notes": ["A carrier's mass is the harmonic mean over directions.", "The distance to the next band is the least at one k-point, among the states within 0.1 eV of the edge.", "A density-of-states mass gives the effective density of states at 300 K, and can lie under the conductivity mass where a band isn't parabolic.", "Coordinates of k are in the reciprocal axes of the conventional cell.", "The remaining notes are on the crystal's structure and ground state.", "In a crystal of molecules, the gap in r²SCAN+rVV10 was typically 35 to 45% narrower than by G₀W₀ in our tests."], "caution": "Some of these results are doubtful; see the notes after them.", "values": {"electron_mass_mₑ": 1.1, "electron_masses_by_direction_mₑ": {"along b": 0.85, "at 2° from [101]": 0.93, "at 18° from [10−1]": 1.7}, "electron_density_of_states_mass_mₑ": 1.1, "effective_density_of_conduction_states_at_300_K_per_cm3": 2.9e+19, "conduction_bottom_at": "Γ", "distance_to_the_next_conduction_band_eV": 0.55, "hole_mass_mₑ": 13, "hole_masses_by_direction_mₑ": {"along b": 9.6, "along [10−1]": 11, "at 20° from [101]": 28}, "hole_density_of_states_mass_mₑ": 8.9, "effective_density_of_valence_states_at_300_K_per_cm3": 6.7e+20, "valence_top_at": "zone-boundary point k = (0.5, 0, −0.5)", "distance_to_the_next_valence_band_eV": 0.0}, "structure": {"cell": {"a": 7.052, "b": 9.007, "c": 9.906, "beta": 108.39}, "sites": [["N", "2a", 0.0734, 0, 0.275], ["N", "2a", 0.2115, 0.3309, 0.9061], ["H", "2a", 0.0824, 0.2409, 0.4613], ["H", "2a", 0.0966, 0.9803, 0.5593], ["H", "2a", 0.15, 0.6626, 0.736], ["H", "2a", 0.1808, 0.4967, 0.6509], ["H", "2a", 0.192, 0.2819, 0.328], ["H", "2a", 0.2134, 0.2547, 0.7044], ["H", "2a", 0.2381, 0.5549, 0.9653], ["H", "2a", 0.2417, 0.1145, 0.8345], ["H", "2a", 0.2481, 0.1802, 0.0747], ["H", "2a", 0.2594, 0.3705, 0.1238], ["H", "2a", 0.2565, 0.8469, 0.5193], ["H", "2a", 0.3447, 0.2589, 0.5068], ["H", "2a", 0.359, 1.0029, 0.6266], ["H", "2a", 0.4236, 0.4923, 0.8914], ["H", "2a", 0.4455, 0.2361, 0.8434], ["H", "2a", 0.4654, 0.2877, 0.084], ["H", "2a", 0.4407, 0.0992, 0.2845], ["H", "2a", 0.4466, 0.9124, 0.3425], ["H", "2a", 0.4427, 0.5532, 0.5344], ["Al", "2a", 0.0825, 0.8439, 0.1642], ["C", "2a", 0.1305, 0.5418, 0.7374], ["C", "2a", 0.2111, 0.2185, 0.4254], ["C", "2a", 0.2361, 0.9654, 0.5346], ["C", "2a", 0.2329, 0.0526, 0.4003], ["C", "2a", 0.2648, 0.4875, 0.8814], ["C", "2a", 0.2831, 0.2272, 0.8161], ["C", "2a", 0.3026, 0.2896, 0.0574], ["C", "2a", 0.431, 0.0282, 0.3713], ["Cl", "2a", 0.1802, 0.8734, 0.9808], ["Cl", "2a", 0.2077, 0.6371, 0.2604]], "relaxed_in": "r²SCAN+rVV10", "starting_structure": "a measured one from the Crystallography Open Database"}, "ground_state": {"method": "r²SCAN+rVV10", "program": "dft", "energy_above_hull_meV_per_atom": 115, "magnetic_order": "none"}, "notes_on_the_results": {"on_the_method": {"known_error": "We have no test on crystals of molecules or on bands as narrow as its holes', whose masses depend strongly on the functional, and whose real carriers often hop as small polarons."}}, "run_times": {"this_property": ["r²SCAN+rVV10 single point with band energies, 5 runs (64 atoms, 20 k-points): from 21 s (bands at 32 k-points) to 2.1 min (bands at 320 k-points) on 16 vCPUs (AMD EPYC), summing to 5.5 min.", "BoltzTraP2, band interpolation and Boltzmann transport (64 atoms, 4 bands, 323 irreducible k-points): 4 s on 4 vCPUs (Intel Xeon).", "Together these used 88 vCPU-minutes."]}}